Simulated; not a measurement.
{"formula": "Ca3Au2Si3", "space_group": "Cmcm", "property": "Bader charges", "method": {"name": "r²SCAN, with Bader's analysis of the density", "program": "our DFT code", "known_error": "In our tests on over 100 crystals, our DFT code's and VASP's mean charges of an element differed by 0.01 e in the median, and by about 0.3 e at most, in perchlorates, where our DFT code's match a calculation with all the electrons."}, "notes": ["Sites are numbered by element in the order of the structure's list, and are given only where an element's atoms differ by 0.05 e or more.", "A Bader charge is not an oxidation state: in a salt it's usually smaller, and in an alloy it also counts how the atoms share the space.", "Our own script averages the atoms' charges, and gives any maximum of the density on a bond between two like atoms of a non-metal or metalloid to those atoms.", "Electrons between the atoms, as in an electride, count as an atom's unless the density has a maximum there.", "The values leave out spin–orbit coupling."], "structure": {"cell": {"a": 4.297, "b": 10.865, "c": 15.178}, "sites": [["Ca", "4c", 0, 0.0838, 0.25], ["Ca", "8f", 0, 0.365, 0.1014], ["Au", "8f", 0, 0.346, 0.6138], ["Si", "4c", 0, 0.7922, 0.25], ["Si", "8f", 0, 0.0814, 0.0482]], "relaxed_in": "r²SCAN", "starting_structure": "a calculated one from the Alexandria database"}, "values": {"mean_charges_e": {"Ca": 1.42, "Au": -1.36, "Si": -0.52}, "charges_of_unlike_sites_e": {"Si1": -0.95, "Si2": -0.3}, "mean_basin_volumes_Å3": {"Ca": 14.0, "Au": 29.4, "Si": 25.4}}, "ground_state": {"method": "r²SCAN", "program": "our DFT code", "energy_above_hull_meV_per_atom": 39, "magnetic_order": "none"}, "run_times": {"this_property": ["Our DFT code, r²SCAN single point with Bader charges (16 atoms, 288 k-points): 16 s on 16 vCPUs (AMD EPYC)."]}}